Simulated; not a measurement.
{"formula": "Sc3SeI4Br3", "space_group": "P3m1", "property": "electric field gradients and quadrupole couplings", "method": {"name": "r²SCAN+rVV10", "program": "dft", "known_error": "In our tests on 74 crystals, 83 quadrupole couplings of various elements lay typically 10% from the measured ones, and within 25% four times in five, though small ones can be far off."}, "notes": ["The gradients are for atoms at rest. Vzz is the tensor's principal value of largest size. A coupling is the size of eQVzz/h, for the isotope's tabulated quadrupole moment Q (Stone, IAEA, INDC(NDS)-0833, 2021). A site's number counts its element's sites in the structure's order.", "Spin–orbit coupling is left out, which can move the gradients at and beside I. In our tests it moved some heavy elements' by next to nothing, and Bi's in Bi₂Se₃ by over half.", "The remaining notes are on the crystal's structure and ground state.", "The gap of a halide in r²SCAN+rVV10 is typically 25 to 35% too narrow, by our tests.", "With spin–orbit coupling a gap in r²SCAN+rVV10 is usually too narrow, so it needn't be nearer the real one than the gap without."], "structure": {"cell": {"a": 7.98, "c": 6.56}, "sites": [["Sc", "3d", 0.1549, 0.8451, 0], ["Se", "1a", 0, 0, 0.2278], ["I", "1b", "1/3", "2/3", 0.7385], ["I", "3d", 0.5015, 0.4985, 0.2437], ["Br", "3d", 0.8418, 0.1582, 0.763]], "relaxed_in": "r²SCAN+rVV10", "starting_structure": "a calculated one from the Open Quantum Materials Database"}, "values": {"sites": {"Sc": {"Vzz_1e21_V_per_m2": -0.155, "asymmetry": 0.33, "isotope": "45Sc", "quadrupole_coupling_size_MHz": 0.824, "highest_NQR_line_MHz": 0.175}, "Se": {"Vzz_1e21_V_per_m2": -0.52, "asymmetry": 0.0}, "I1": {"Vzz_1e21_V_per_m2": -5.04, "asymmetry": 0.0, "isotope": "127I", "quadrupole_coupling_size_MHz": 83.8, "highest_NQR_line_MHz": 25.2}, "I2": {"Vzz_1e21_V_per_m2": -24.0, "asymmetry": 0.27, "isotope": "127I", "quadrupole_coupling_size_MHz": 399, "highest_NQR_line_MHz": 118}, "Br": {"Vzz_1e21_V_per_m2": -15.4, "asymmetry": 0.18, "Vzz_axis": "at 89° to its shortest bond (to Sc)", "isotope": "79Br", "quadrupole_coupling_size_MHz": 115, "highest_NQR_line_MHz": 57.6}}}, "ground_state": {"method": "r²SCAN+rVV10", "program": "dft", "energy_above_hull_meV_per_atom": 28, "magnetic_order": "none"}, "notes_on_the_results": {"notes": ["By Löwdin's projections, Br's p orbital along the axis of Vzz holds 1.88 electrons, and the two across it 1.76 each on average. These counts move charge from anions to cations, so they compare only between sites with like neighbours, and to about 0.03 electron. In our tests an imbalance of under 0.2 electron followed the gradient poorly."]}, "run_times": {"this_property": ["r²SCAN+rVV10 single point with electric field gradients (11 atoms, 150 k-points): 54 s on 4 vCPUs (Intel Xeon).", "r²SCAN+rVV10 single point (11 atoms, 150 k-points): 82 s on 4 vCPUs (Intel Xeon).", "Together these used 9.1 vCPU-minutes."]}}